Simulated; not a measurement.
{"formula": "La2Zn3In5", "space_group": "Ibam", "property": "orbital make-up of the electronic states", "method": {"name": "r²SCAN, with Löwdin's projections of the states", "program": "our DFT code", "known_error": "In our tests on 61 crystals, our DFT code and VASP agreed within 0.05 eV on a centre and 1 point on a share nine times in ten, but another choice of orbitals often changes a share by 10 to 60% of itself, and typically moves a centre by 0.1 eV, or by 0.3 for an early metal's d and 0.7 for a metal's p."}, "notes": ["Our DFT code projects the states on free atoms' orbitals, made orthogonal by Löwdin's method, and our own script averages over energy, so counts and shares are approximate.", "A shell's centre is the mean energy of the middle 80% of its filled states, over all its element's atoms, and its marks are the means around their 10% and 90% points. Its count includes its share of the bonds, so a formally empty shell has one too.", "In our tests against measurement (in arXiv:1505.05245 and arXiv:2007.11150), r²SCAN put the d states of Zn and Cd 1.6 to 3.2 eV too high.", "Energies are from the Fermi level, and states are counted down to −12 eV, or −17 for La 5d, Zn 3d, In 5s and In 5p. A shell may have gaps between its marks, so its centre is a mean and needn't be a level. Weight in a distant band can pull a mark far out, and the centre too.", "Densities of states are of both spins, and are converged to about 5%, except beside narrow peaks and in dips. Those at the Fermi level are averaged over about 0.1 eV, so beside a steep edge they take in its tail.", "The rest of the states lies in shells that aren't named, such as most elements' outer s, or in no orbital, as between the atoms. Most metals' empty p shells aren't projected on, so their neighbours' counts and shares take in part of that weight.", "The d shell of La is wide enough to take in part of the neighbours' states, so its weight in the filled states and at the Fermi level can be too high.", "The f shell of La is empty in the free atom, so its count is mixed in from other states, and its weight in the filled states and at the Fermi level depends much on the projection.", "These states are calculated without spin–orbit coupling, which would split In 5p."], "values": {"filled_shells": {"La 5d": {"electrons_per_atom": 2.3, "centre_eV": -2.17, "lower_mark_eV": -6.3, "upper_mark_eV": -0.5}, "La 4f": {"electrons_per_atom": 0.2, "centre_eV": -1.36, "lower_mark_eV": -4.2, "upper_mark_eV": -0.2}, "Zn 3d": {"electrons_per_atom": 9.9, "centre_eV": -7.8, "lower_mark_eV": -8.0, "upper_mark_eV": -7.6}, "In 5s": {"electrons_per_atom": 1.2, "centre_eV": -6.09, "lower_mark_eV": -9.0, "upper_mark_eV": -2.4}, "In 5p": {"electrons_per_atom": 2.5, "centre_eV": -3.04, "lower_mark_eV": -7.3, "upper_mark_eV": -0.9}}, "states_at_the_fermi_level_per_eV_per_atom": 0.27, "mean_states_per_eV_per_atom_in_ranges_from_the_fermi_level": {"−1.5 to 0 eV": 0.39, "−0.3 to 0 eV": 0.25, "0 to 0.3 eV": 0.28, "0 to 1.5 eV": 0.78}, "shares_at_the_fermi_level_percent": {"La 5d": 37, "In 5p": 34, "In 5s": 9, "La 4f": 8, "Zn 3d": 1, "the rest": 11}, "states_at_the_fermi_level_per_eV_per_atom_of_its_element": {"La 5d": 0.49, "La 4f": 0.11, "Zn 3d": 0.007, "In 5s": 0.048, "In 5p": 0.19}}, "structure": {"cell": {"a": 11.508, "b": 12.88, "c": 6.426}, "sites": [["La", "8j", 0.2497, 0.3727, 0], ["Zn", "4a", 0, 0, 0.25], ["Zn", "8j", 0.1364, 0.6241, 0], ["In", "4b", 0.5, 0, 0.25], ["In", "8g", 0, 0.254, 0.25], ["In", "8j", 0.1409, 0.1144, 0]], "relaxed_in": "r²SCAN", "starting_structure": "a calculated one from the Alexandria database"}, "ground_state": {"method": "r²SCAN", "program": "our DFT code", "energy_above_hull_meV_per_atom": 27, "magnetic_order": "none"}, "notes_on_the_results": {"notes": ["Within 1.5 eV of the Fermi level the density of states, per eV and atom and averaged over about 0.1 eV, is highest (3.86) at the upper end of that range. Within 1.5 eV of the Fermi level it is lowest (0.23) at +0.30 eV."]}, "run_times": {"this_property": ["Our DFT code, r²SCAN single point with density of states (20 atoms, 6×6×6 k-mesh, 12×12×12 k-mesh for the density of states): 2.0 min on 16 vCPUs (AMD EPYC)."]}}